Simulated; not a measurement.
{"formula": "BaSm2PtO5", "space_group": "P4/mbm", "property": "point defect", "of": {"defect": "Mg on Sm's site"}, "method": {"name": "HSE06 supercell at one k-point, with the atoms held where r²SCAN left them after a search in PBEsol, and corrected for its size", "program": "VASP 6.6.1, with our DFT code for the band gap and the permittivities, and pydefect 0.10.1 for the correction", "known_error": "Only two deep acceptors' levels were checked, which were 0.06 and 0.13 eV deeper than measured; it binds localised holes less deeply than our study in r²SCAN, by up to 2 eV in the widest gaps."}, "notes": ["Charges from +1 to −1 were calculated, in a supercell of 72 atoms whose images lie 11.1 Å apart. There, at one mean-value k-point, away from Γ, VASP relaxed eight defect structures with PBEsol, and then, with r²SCAN, the best at each charge that the defect held. A relaxation stops, often at its first step in the second functional, once it is predicted to gain under 4 meV more in the first or 8 meV in the second, and that gain is counted. One that runs out of steps may have up to 50 meV left. The size correction (after Kumagai and Oba) uses a static permittivity of 23 to 24 by axis.", "Only the nearest neighbours are listed, so longer bonds may be left out.", "In such a compound of Pt, HSE06's gap may be too wide as well as too narrow, and the levels' depths err with it.", "The remaining notes are on the crystal's structure and ground state.", "Sm is calculated as trivalent, with its 4f electrons held in the core, so their moment and levels are left out. Its PAW file is pslibrary's, regenerated with an added f projector that was set by agreement with VASP.", "Sm's empty 4f level may really lie below the conduction band, and narrow the gap.", "The gap in r²SCAN is usually too narrow, unless a real 4f level lies inside it.", "With spin–orbit coupling a gap in r²SCAN is usually too narrow, so it needn't be nearer the real one than the gap without.", "The ground state's values with spin–orbit coupling are our DFT code's without it, plus the changes that VASP finds in r²SCAN, since our DFT code can't add it with our PAW files that hold 4f electrons in the core."], "caution": "The crystal's structure or ground state is in some doubt; see the notes after the results.", "structure": {"cell": {"a": 6.683, "c": 5.915}, "sites": [["Ba", "2a", 0, 0, 0], ["Sm", "4h", 0.1734, 0.6734, 0.5], ["Pt", "2d", 0, 0.5, 0], ["O", "2b", 0, 0, 0.5], ["O", "8k", 0.3603, 0.8603, 0.256]], "relaxed_in": "r²SCAN", "starting_structure": "a measured one from the Crystallography Open Database"}, "values": {"host_band_gap_eV": 3.9, "stable_charges": [0, -1], "further_charges_may_be_stable": true, "transition_levels": [{"charges": "0/-1", "above_valence_band_eV": 0.4, "below_conduction_band_eV": 3.5}]}, "ground_state": {"method": "r²SCAN", "program": "our DFT code", "energy_above_hull_meV_per_atom": 0, "magnetic_order_without_4f_moments": "none"}, "notes_on_the_results": {"notes": ["VASP then ran HSE06 on two of the defect's structures and on the perfect cell, with the atoms held. Those are the states that were stable in r²SCAN or might become so, and the hybrid hasn't tested any other charge. The valence-band top is the perfect cell's highest level, moved by r²SCAN's step from its k-point to the true top, and the gap of 3.9 eV is HSE06's by our DFT code. These values leave out spin–orbit coupling, which narrows the ground state's gap by 0.14 eV. The 4f electrons of Sm are held in the core, so any band edge, level or trapping that they would bring is left out.", "As the Fermi level rises through the gap, the defect's charge goes from 0 to −1. (0/−1) lies 0.40 eV above the valence-band top and 3.50 eV below the conduction-band bottom. No positive state was found to be stable in the gap (but no starting structure put a second hole into the first one's distortion).", "Counting from the valence-band top, the study from r²SCAN's energies, in the same gap, has (0/−1) at 0.64 eV. That study's energy at a charge of 0 isn't plain r²SCAN's, whose self-interaction tends to spread a carrier. The trapped hole's energy is taken from its orbital, as calculated in the same structure without that carrier.", "At a charge of −1, it has 5 O at 2.02 to 2.29 Å, where Sm had 8 O at 2.28 to 2.55 Å (of which 3 O are now 3.04 to 3.17 Å away), and lies 0.6 Å off the site. At a charge of 0, with one unpaired electron and 72% of the atoms' spin on one Pt and one O, it has 5 O at 2.02 to 2.28 Å, where Sm had 8 O at 2.28 to 2.55 Å (of which 3 O are now 3.02 to 3.19 Å away), and lies 0.6 Å off the site.", "With self-interaction taken out, the study in r²SCAN traps a hole 0.64 eV from the valence-band top, at a charge of 0. Methods can differ by half an eV or more on such a carrier, even on one structure.", "The remaining notes are on the crystal's structure and ground state.", "The ground state's band edges weren't searched for again with spin–orbit coupling, so its gap with that may be too wide."]}, "run_times": {"this_property": ["Our DFT code, r²SCAN single point (18 atoms, 36 k-points): 8 s on 4 vCPUs (AMD EPYC).", "Our DFT code, HSE06 single point with band energies (18 atoms, 36 k-points, bands at 3 k-points): 2.1 min on 16 vCPUs (AMD EPYC).", "Our DFT code, r²SCAN single point with band energies (18 atoms, 5×5×5 k-mesh, bands at 4 k-points): 15 s on 4 vCPUs (AMD EPYC).", "Our DFT code, r²SCAN DFPT Γ-point phonons, permittivity and Born charges with their ground state (18 atoms, 36 k-points, 128-point k-mesh for the field's response in a reduced basis): 4.1 min on 16 vCPUs (AMD EPYC).", "pydefect, finite-size charge corrections, 18 runs: 2 to 4 s each on 4 vCPUs, summing to 41 s.", "Its runs, timed or not, include those on the perfect crystal, and the semilocal search for the defect's structures."]}}